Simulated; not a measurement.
{"formula": "CdTe", "space_group": "P6_3mc", "property": "point defect", "of": {"defect": "interstitial Cd"}, "method": {"name": "r²SCAN+rVV10 supercell at one k-point, searched from several starting structures in PBEsol, corrected for its size, and set against HSE06's band edges", "program": "VASP 6.6.1, with our DFT code for the band edges and the permittivity, and pydefect 0.10.1 for the correction", "known_error": "This sort of defect wasn't checked systematically, but donors' levels deeper than 0.1 eV were 0.4 eV from measured ones on average, and anion vacancies' 0.6 eV; formation energies were 0.5 eV off for Schottky and Frenkel pairs, nearly all in halides, and a like calculation of neutral oxygen vacancies was 0.8 eV off."}, "notes": ["Charges from +2 to 0 were calculated, in a supercell of 48 atoms whose images lie 11.9 Å apart. There, at one mean-value k-point, away from Γ, VASP relaxed nine defect structures with PBEsol, and then, with r²SCAN+rVV10, the best at each charge that the defect held. A relaxation stops, often at its first step in the second functional, once it is predicted to gain under 4 meV more in the first or 8 meV in the second, and that gain is counted. One that runs out of steps may have up to 50 meV left. The size correction (after Kumagai and Oba) uses a static permittivity of 10.0 to 10.4 by axis.", "Each charge's spin was chosen in PBEsol, at a k-point that splits degenerate levels, so a higher one may be the true one. Only the nearest neighbours are listed, so longer bonds may be left out.", "The remaining notes are on the crystal's structure and ground state.", "The gap in r²SCAN+rVV10 is typically 20 to 30% too narrow, by our tests.", "With spin–orbit coupling a gap in r²SCAN+rVV10 is usually too narrow, so it needn't be nearer the real one than the gap without."], "caution": "Some of these results are doubtful; see the notes after them.", "structure": {"cell": {"a": 4.605, "c": 7.55}, "sites": [["Cd", "2b", "1/3", "2/3", 0], ["Te", "2b", "1/3", "2/3", 0.3742]], "relaxed_in": "r²SCAN+rVV10", "starting_structure": "a calculated one from the Materials Project"}, "values": {"host_band_gap_eV": 1.61, "stable_charges": [2, 1, 0], "further_charges_may_be_stable": true, "transition_levels": [{"charges": "+2/+1", "above_valence_band_eV": 0.77, "below_conduction_band_eV": 0.85}, {"charges": "+1/0", "above_valence_band_eV": 1.16, "below_conduction_band_eV": 0.45}], "formation_energy_with_fermi_level_at_valence_band_top_eV": {"+2": -0.31, "+1": 0.46, "0": 1.62}, "formation_energy_with_fermi_level_in_mid_gap_eV": 1.27, "growth_for_these_energies": {"favours_the_defect": "most", "chemical_potentials_from_elements_at_0_K_eV": {"Cd": 0.0}, "in_equilibrium_with": ["elemental Cd"]}, "opposite_growth": {"chemical_potentials_from_elements_at_0_K_eV": {"Cd": -1.03}, "in_equilibrium_with": ["elemental Te"], "adds_to_formation_energy_eV": 1.03}, "unpaired_electrons": {"+2": 0, "+1": 1, "0": 0}, "capture_of_a_carrier": {"charge_before": 2, "captures": "electron", "zero_phonon_line_eV": 0.85, "relaxation_energy_eV": 0.2, "mean_phonon_energy_meV": 14, "huang_rhys_factor": 13.9, "classical_barrier_to_nonradiative_capture_eV": 0.52, "emission_peak_if_radiative_eV": 0.65, "emission_width_at_300_K_eV": 0.24}}, "ground_state": {"method": "r²SCAN+rVV10", "program": "our DFT code", "energy_above_hull_meV_per_atom": 0, "magnetic_order": "none"}, "notes_on_the_results": {"notes": ["Aligned by the mean electrostatic potential, HSE06's valence-band top lies 0.22 eV below r²SCAN+rVV10's, and its conduction-band bottom 0.18 eV above r²SCAN+rVV10's, whose gap is 1.21 eV with the supercell's settings. These values leave out spin–orbit coupling, which narrows the ground state's gap by 0.26 eV. Unless it is said below, a deep level stays put while those edges move, so its depth changes by that edge's shift.", "At a charge of +2, it has 6 Te at 2.97 to 3.57 Å and 3 Cd at 3.12 to 3.22 Å. At a charge of +1, with one unpaired electron and 42% of the atoms' spin on one Cd, it has 6 Te at 3.04 to 3.55 Å and 6 Cd at 3.07 to 3.67 Å. At a charge of 0, it has 6 Cd at 2.97 to 3.59 Å and 6 Te at 3.14 to 3.62 Å.", "At a charge of +2 the defect can capture an electron from the conduction-band bottom, which frees 0.85 eV. The atoms then move, by 4.6 amu^½ Å in mass-weighted distance, and give 0.20 eV to phonons, so the emission peaks at 0.65 eV. Of that relaxation, 0.05 eV is the correction for the cell's size, mostly for the ions' polarisation beyond it. The motion and its forces are only those within the cell. By the forces that set off that motion, the phonons' mean energy is 14 meV, and so the Huang–Rhys factor is 14. That makes the band 0.13 eV wide at half its height in the cold, and 0.24 eV at 300 K. The two states' parabolas cross 0.52 eV up, which is the classical barrier to capture without light. Any error in HSE06's gap passes into these energies. Stiff modes rule the phonons' mean energy, so the Huang–Rhys factor is a lower bound. In our tests in GaN, this method's emission peaks were 0.15 to 0.9 eV too low.", "No run was made at a negative charge, since the search stops where PBEsol shows no level of the defect's own for more electrons, so such a state isn't ruled out.", "With the Fermi level less than 0.15 eV above the valence-band top its energy is below zero, so it would form until it had pushed the Fermi level back.", "Another form of this crystal is 3 meV per atom lower, so this one may be unstable to a distortion that this supercell can't hold."]}, "run_times": {"this_property": ["Our DFT code, r²SCAN single point, 2 runs (4 atoms): 6 s (75 k-points) and 7 s (320 k-points) on 4 vCPUs (AMD EPYC).", "Our DFT code, r²SCAN single point with band energies, 3 runs (4 atoms): from 6 s (75 k-points, bands at 3 k-points) to 10 s (75 k-points, bands at 60 k-points) on 4 vCPUs, summing to 22 s.", "Our DFT code, HSE06 single point (4 atoms, 144 k-points): 20 s on 16 vCPUs (AMD EPYC).", "Our DFT code, r²SCAN DFPT Γ-point phonons, permittivity and Born charges with their ground state (4 atoms, 196 k-points, 600-point k-mesh for the density and further k-points of its own for the field's response): 91 s on 4 vCPUs (AMD EPYC).", "pydefect, finite-size charge corrections, 10 runs: 2 to 4 s each on 4 vCPUs, summing to 25 s.", "Its runs, timed or not, include those on the perfect crystal, and any on an element, but not those behind its hull of competing phases."]}}